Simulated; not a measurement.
{"formula": "DyPdSb", "space_group": "P6_3mc", "property": "Seebeck coefficient against doping and temperature", "of": {"carriers": "holes"}, "method": {"name": "Boltzmann equation at a constant relaxation time, on HSE06's bands without spin–orbit coupling, as our own script fitted them to its levels and r²SCAN's", "program": "Our DFT code and BoltzTraP2 26.3.1", "known_error": "In our tests on five undoped semimetals at 300 K, it had the wrong sign in two, and missed the measured coefficients by 8 to 79 μV/K, while it gave another, Fe₂VAl, a false gap of about 1 eV. In later tests with our DFT code on ScAs and WSi₂, whose bands overlap by over 1 eV, it had the right signs, and missed their small coefficients by up to 7 μV/K. Our only test on a doped crystal whose bands overlap by over 0.1 eV in r²SCAN was Cu₃SbSe₄, which is really a semiconductor, and there it missed measured coefficients by up to 370 μV/K. Those tests were with spin–orbit coupling."}, "notes": ["BoltzTraP2 interpolated the bands from 463 k-points that symmetry leaves distinct, and misses further points near the edges by about 1 meV.", "Each mass is that of one parabolic band with as many holes and the same conductivity or Seebeck coefficient. Those are of the holes alone, and count the undoped crystal's own among them.", "The values without an axis are for grains of all orientations side by side.", "While one sign of carrier conducts, the coefficient depends on how the relaxation time changes with energy, and not on its length. The second set of values has scattering in proportion to the density of states, which in doped crystals missed measurements by more, nearly always falling short, and sometimes had the wrong sign. Among undoped semimetals it had the measured sign in CoSi, NbP, NbAs, TaAs and ScAs, but on r²SCAN's bands not in Fe₂VAl.", "Doping only moves the Fermi level in the static crystal's bands, which is crude at 10²¹ per cm³. Phonon drag and polarons are left out, and whether the crystal can be so doped or so heated isn't calculated.", "The remaining notes are on the crystal's structure and ground state.", "A real form can lie above another if it is made at high pressure or temperature. DFT can also misrank two forms, as r²SCAN puts rutile above anatase, and hcp Co above bcc.", "Dy is calculated as trivalent, with its 4f electrons held in the core, so their moment and levels are left out. Its PAW file is pslibrary's, regenerated with an added f projector that was set by agreement with VASP.", "The ground state's values with spin–orbit coupling are our DFT code's without it, plus the changes that VASP finds in r²SCAN, since our DFT code can't add it with our PAW files that hold 4f electrons in the core."], "caution": "Some of these results are doubtful; see the notes after them.", "structure": {"cell": {"a": 4.565, "c": 7.428}, "sites": [["Dy", "2a", 0, 0, 0], ["Pd", "2b", "1/3", "2/3", 0.162], ["Sb", "2b", "1/3", "2/3", 0.7724]], "relaxed_in": "r²SCAN", "starting_structure": "a calculated one from the Materials Project"}, "values": {"net_doping_per_cm3": [1e+18, 1e+19, 1e+20, 1e+21], "seebeck_coefficient_microvolt_per_K": {"300 K": [-13, -11, 15, null], "600 K": [-5, -2, 21, null], "900 K": [2, 4, 22, null]}, "seebeck_coefficient_with_scattering_by_density_of_states_microvolt_per_K": {"300 K": [97, 91, 23, null], "600 K": [63, 61, 31, null], "900 K": [49, 48, 30, null]}, "seebeck_coefficient_by_axis_microvolt_per_K": {"a": {"300 K": [0, 1, 18, null], "600 K": [11, 13, 27, null], "900 K": [20, 21, 32, null]}, "c": {"300 K": [-65, -61, 4, null], "600 K": [-71, -66, -13, null], "900 K": [-70, -66, -24, null]}}, "conductivity_over_relaxation_time_1e18_per_ohm_m_s": {"300 K": [21, 20, 22, null], "600 K": [24, 24, 26, null], "900 K": [29, 29, 30, null]}, "conductivity_over_relaxation_time_by_axis_1e18_per_ohm_m_s": {"a": {"300 K": [25, 25, 28, null], "600 K": [29, 29, 32, null], "900 K": [35, 35, 38, null]}, "c": {"300 K": [12, 12, 10, null], "600 K": [14, 14, 13, null], "900 K": [17, 17, 16, null]}}, "undoped_seebeck_coefficient_microvolt_per_K": {"300 K": -13, "600 K": -5, "900 K": 2}, "undoped_seebeck_coefficient_with_scattering_by_density_of_states_microvolt_per_K": {"300 K": 97, "600 K": 64, "900 K": 50}, "undoped_seebeck_coefficient_by_axis_microvolt_per_K": {"a": {"300 K": 0, "600 K": 11, "900 K": 20}, "c": {"300 K": -65, "600 K": -71, "900 K": -70}}, "undoped_conductivity_over_relaxation_time_1e18_per_ohm_m_s": {"300 K": 21, "600 K": 24, "900 K": 29}, "undoped_conductivity_over_relaxation_time_by_axis_1e18_per_ohm_m_s": {"a": {"300 K": 25, "600 K": 29, "900 K": 35}, "c": {"300 K": 12, "600 K": 14, "900 K": 17}}, "undoped_carriers_of_each_sign_per_cm3": {"300 K": 8e+19, "600 K": 1e+20, "900 K": 1.4e+20}, "fermi_level_below_the_valence_band_top_eV": {"300 K": [0.41, 0.42, 0.48, null], "600 K": [0.46, 0.46, 0.52, null], "900 K": [0.51, 0.51, 0.56, null]}, "conductivity_mass_in_electron_masses": {"300 K": [0.13, 0.13, 0.14, null], "600 K": [0.14, 0.14, 0.16, null], "900 K": [0.16, 0.16, 0.17, null]}, "seebeck_mass_in_electron_masses": {"300 K": [0.15, 0.15, 0.17, null], "600 K": [0.17, 0.17, 0.18, null], "900 K": [0.19, 0.19, 0.19, null]}, "highest_power_factor_over_relaxation_time_1e10_W_per_m_K2_s": {"300 K": 1.1, "600 K": 3.4, "900 K": 6.0}, "doping_at_that_power_factor_per_cm3": {"300 K": 2e+20, "600 K": 2e+20, "900 K": 6e+20}, "seebeck_coefficient_at_that_power_factor_microvolt_per_K": {"300 K": 19, "600 K": 31, "900 K": 34}, "overlap_of_these_bands_eV": 0.41}, "ground_state": {"method": "r²SCAN", "program": "our DFT code", "energy_above_hull_meV_per_atom": 62, "magnetic_order_without_4f_moments": "none"}, "notes_on_the_results": {"notes": ["The bands are r²SCAN's, corrected by a fit to HSE06's own levels at 58 k-points. Near the edges the fit misses a point that is left out of it by about 6 meV, on average.", "The bands have an overlap of 0.41 eV, against an overlap of 0.47 eV in r²SCAN. A narrow gap or an overlap can change much with the method, and these results with it. The 4f electrons of Dy are held in the core. That leaves out their moments, which would scatter the carriers, and their levels, which may lie in the gap and trap them.", "Within 0.3 eV of their top, the valence bands have maxima at Γ (one valley, shared by 2 bands).", "These bands leave out spin–orbit coupling, which our DFT code can't give with the PAW files that we made to hold 4f in the core. It would change the coefficient wherever it splits or moves a band's edge, and may well split the holes', which several bands share. In VASP's r²SCAN, the bands have an overlap of 0.64 eV with it, and an overlap of 0.46 eV without.", "If the real crystal has a gap, even HSE06 may leave it too narrow or closed, since the structure was relaxed without one, which can move the bonds that set it.", "The undoped crystal's own electrons and holes change the coefficient by 10 μV/K or more up to 10¹⁹ per cm³ at 300 K, up to 10²⁰ at 600 K and up to 10²⁰ at 900 K, and the second set's often at heavier doping and lower temperature too. Those values, of which some even have their sign reversed, hang on the overlap, and on giving electrons and holes the same relaxation time.", "The undoped values hang on the overlap, and the coefficient above all on the assumption that electrons and holes have the same relaxation time. At 300 and 600 K the two sets disagree even in its sign, so the bands alone don't settle it.", "A null Seebeck coefficient at one doping is where the Fermi level would lie over 0.5 eV beyond the overlap, which wasn't calculated.", "The highest power factor is sought among the dopings of 10¹⁷ to 10²¹ per cm³ that give the coefficient the carriers' own sign, and leave the Fermi level within 0.5 eV of the overlap. At 900 K it is still rising at one of those limits. At 300, 600 and 900 K its coefficient is under 100 μV/K in size, so the carriers' own conduction of heat would leave a poor thermoelectric.", "The remaining notes are on the crystal's structure and ground state.", "The crystal lies 62 meV per atom above another structure of this formula, one from the Materials Project in space group F-43m."]}, "run_times": {"this_property": ["Our DFT code, r²SCAN single point with band energies, 7 runs (6 atoms, 486 k-points): from 11 s (bands at 30 k-points) to 27 s (bands at 245 k-points) on 4 vCPUs, summing to 2.0 min.", "Gaussian-process model of a hybrid's correction to the bands, 3 runs: 1 to 2 s each on 4 vCPUs (AMD EPYC), summing to 5 s.", "Our DFT code, HSE06 single point with band energies, 2 runs (6 atoms, 75 k-points, light settings): 2.3 min (bands at 20 k-points) and 3.5 min (bands at 28 k-points) on 16 vCPUs (Intel Xeon).", "BoltzTraP2, band interpolation and Boltzmann transport (6 atoms, 10 bands, 463 irreducible k-points): 26 s on 4 vCPUs (AMD EPYC).", "BoltzTraP2, band interpolation and search for valleys (6 atoms, 10 bands, 463 irreducible k-points): 20 s on 4 vCPUs (AMD EPYC).", "Together these used 1.7 vCPU-hours."]}}